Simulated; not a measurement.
{"formula": "C24H16Cl2CuN2O4", "space_group": "P-1", "property": "band gap", "method": {"name": "HSE06, without phonons or spin–orbit coupling", "program": "dft", "known_error": "In our tests on nine magnetic oxides of copper, HSE06's gap was always wider than the measured one, by 1.4 eV on average."}, "notes": ["The least direct gap is taken within one spin.", "Excitations within a partly filled d shell can absorb light far below this gap.", "Coordinates of k are in the reciprocal axes of the conventional cell.", "The remaining notes are on the crystal's structure and ground state.", "r²SCAN binds monovalent Cu in oxides too weakly against divalent Cu and the metal, by about 0.1 eV for each Cu atom in our test against measurement. So it makes Cu₂O unstable against CuO and Cu, though the real one is stable.", "r²SCAN+rVV10 can choose the wrong magnetic order, or give one to a crystal that really has none."], "caution": "The crystal's structure or ground state is in some doubt; see the notes after the results.", "structure": {"cell": {"a": 5.196, "b": 8.997, "c": 11.847, "alpha": 108.26, "beta": 87.58, "gamma": 100.14}, "sites": [["N", "2i", 0.2009, 0.8224, 0.9931], ["H", "2i", 0.0428, 0.3384, 0.1384], ["H", "2i", -0.0237, 0.0804, 0.4497], ["H", "2i", 0.1583, 0.432, 0.8563], ["H", "2i", 0.1569, 0.5881, 0.5517], ["H", "2i", 0.2474, 0.191, 0.636], ["H", "2i", 0.3127, 0.2471, 0.8667], ["H", "2i", 0.4246, 0.7073, 0.7368], ["H", "2i", 0.4732, 0.964, 0.1225], ["Cu", "1a", 0, 0, 0], ["C", "2i", 0.1208, 0.6749, 0.9196], ["C", "2i", 0.1024, 0.0982, 0.2338], ["C", "2i", 0.1679, 0.1512, 0.4508], ["C", "2i", 0.2353, 0.547, 0.9182], ["C", "2i", 0.2608, 0.1774, 0.3454], ["C", "2i", 0.3457, 0.6616, 0.5517], ["C", "2i", 0.3167, 0.2147, 0.5547], ["C", "2i", 0.4048, 0.8444, 0.0658], ["C", "2i", 0.441, 0.6923, 0.4485], ["C", "2i", 0.4407, 0.5673, 0.9971], ["C", "2i", 0.4736, 0.2782, 0.9293], ["C", "2i", 0.4959, 0.7281, 0.6549], ["O", "2i", 0.1007, -0.0017, 0.7682], ["O", "2i", 0.1964, 0.1339, 0.1409], ["Cl", "2i", 0.2524, 0.6107, 0.3187]], "relaxed_in": "r²SCAN+rVV10", "starting_structure": "a measured one from the Crystallography Open Database"}, "values": {"band_gap_eV": 3.03, "gap_type": "indirect", "valence_top_at": "zone-boundary point k = (0.5, −0.5, 0.5)", "conduction_bottom_at": "zone-boundary point k = (0, 0, 0.5)", "least_direct_gap_eV": 3.25, "least_direct_gap_at": "Γ", "sizes_of_the_largest_moments_within_atomic_spheres_μB": {"Cu": 0.72}}, "ground_state": {"method": "r²SCAN+rVV10", "program": "dft", "energy_above_hull_meV_per_atom": 274, "band_gap_eV": 1.7, "magnetic_order": "ferromagnetic", "kind_of_order_is_decided_in_this_method": false}, "notes_on_the_results": {"notes": ["Both edges belong to the majority spin.", "The remaining notes are on the crystal's structure and ground state.", "Its volume ends 6% smaller than in the measured structure from which it began. The calculation leaves out thermal and zero-point expansion.", "The magnetic order is undecided, since the lowest states are too close to rank with confidence."]}, "run_times": {"this_property": ["HSE06 single point with band energies (49 atoms, 24 k-points, bands at 5 k-points, spin-polarised): 69 s on 32 vCPUs (AMD EPYC)."]}}